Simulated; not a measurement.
{"formula": "Y2MgIr4Ge3", "space_group": "P-4m2", "property": "electric field gradients and quadrupole couplings", "method": {"name": "r²SCAN", "program": "dft", "known_error": "These runs use's own PAW data, which differ from the ground state's."}, "notes": ["The gradients are for atoms at rest. Vzz is the tensor's principal value of largest size. A coupling is the size of eQVzz/h, for the isotope's tabulated quadrupole moment Q (Stone, IAEA, INDC(NDS)-0833, 2021). A site's number counts its element's sites in the structure's order.", "Spin–orbit coupling is left out, which can move the gradients at and beside Ir. In our tests it moved some heavy elements' by next to nothing, and Bi's in Bi₂Se₃ by over half."], "caution": "Some of these results are doubtful; see the notes after them.", "structure": {"cell": {"a": 4.093, "c": 10.723}, "sites": [["Y", "2g", 0, 0.5, 0.2588], ["Mg", "1a", 0, 0, 0], ["Ir", "1c", 0.5, 0.5, 0.5], ["Ir", "1d", 0, 0, 0.5], ["Ir", "2g", 0, 0.5, 0.8532], ["Ge", "1b", 0.5, 0.5, 0], ["Ge", "2g", 0, 0.5, 0.6277]], "relaxed_in": "r²SCAN", "starting_structure": "a calculated one from the Alexandria database"}, "values": {"sites": {"Y": {"Vzz_1e21_V_per_m2": 3.37, "asymmetry": 0.06}, "Mg": {"Vzz_1e21_V_per_m2": -0.6, "asymmetry": 0.0, "isotope": "25Mg", "quadrupole_coupling_size_MHz": 2.89, "highest_NQR_line_MHz": 0.866}, "Ir1": {"Vzz_1e21_V_per_m2": 15.0, "asymmetry": 0.0, "Vzz_axis": "along c", "isotope": "191Ir", "quadrupole_coupling_size_MHz": 297, "highest_NQR_line_MHz": 148}, "Ir2": {"Vzz_1e21_V_per_m2": 12.7, "asymmetry": 0.0, "Vzz_axis": "along c", "isotope": "191Ir", "quadrupole_coupling_size_MHz": 251, "highest_NQR_line_MHz": 126}, "Ir3": {"Vzz_1e21_V_per_m2": 20.9, "asymmetry": 0.62, "Vzz_axis": "at right angles to c", "isotope": "191Ir", "quadrupole_coupling_size_MHz": 413, "highest_NQR_line_MHz": 219}, "Ge1": {"Vzz_1e21_V_per_m2": -0.47, "asymmetry": 0.0, "isotope": "73Ge", "quadrupole_coupling_size_MHz": 2.21, "highest_NQR_line_MHz": 0.368}, "Ge2": {"Vzz_1e21_V_per_m2": -5.65, "asymmetry": 0.04, "isotope": "73Ge", "quadrupole_coupling_size_MHz": 26.8, "highest_NQR_line_MHz": 4.46}}}, "ground_state": {"method": "r²SCAN", "program": "dft", "energy_above_hull_meV_per_atom": 52, "magnetic_order": "none"}, "notes_on_the_results": {"notes": ["By Löwdin's projections in the DFT code, Ir1's d orbitals hold 8.11 electrons, and dxy + dx²−y² − (dxz + dyz)/2 − dz² is −0.15, with z along the axis of Vzz; Ir2's d orbitals hold 8.10 electrons, and dxy + dx²−y² − (dxz + dyz)/2 − dz² is −0.13, with z along the axis of Vzz; Ir3's d orbitals hold 8.35 electrons, and dxy + dx²−y² − (dxz + dyz)/2 − dz² is −0.18, with z along the axis of Vzz. These counts move charge from anions to cations, so they compare only between sites with like neighbours, and to about 0.03 electron. A positive imbalance makes Vzz more positive, but uneven p orbitals, which aren't counted, often outweigh it.", "The gradient at Ir1, Ir2 and Ir3 is less sure than the known error says.", "At Y, Mg, Ge1 and Ge2, a coarser mesh of k-points may change the gradient by up to a quarter, or by 0.04 × 10²¹ V/m² where it is small."]}, "run_times": {"this_property": ["r²SCAN single point with electric field gradients (10 atoms, 2,250 k-points): 1.7 min on 4 vCPUs (Intel Xeon).", "r²SCAN single point with electric field gradients on a coarser k-mesh as a check (10 atoms, 968 k-points): 66 s on 4 vCPUs (Intel Xeon).", "r²SCAN single point (10 atoms, 486 k-points): 38 s on 4 vCPUs (Intel Xeon).", "Together these used 14 vCPU-minutes."]}}